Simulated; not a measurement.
{"formula": "RbAlSiO4", "space_group": "Pna2_1", "property": "point defect", "of": {"defect": "Si on Al's site"}, "method": {"name": "HSE06 supercell at one k-point, with the atoms held where r²SCAN left them after a search in PBEsol, and corrected for its size", "program": "VASP 6.6.1, with our DFT code for the band gap and the permittivities, and pydefect 0.10.1 for the correction"}, "notes": ["Charges from +1 to −1 were calculated, in a supercell of 56 atoms whose images lie 10.2 Å apart. There, at one mean-value k-point, away from Γ, VASP relaxed ten defect structures with PBEsol, and then, with r²SCAN, the best at each charge that the defect held. A relaxation stops, often at its first step in the second functional, once it is predicted to gain under 4 meV more in the first or 8 meV in the second, and that gain is counted. One that runs out of steps may have up to 50 meV left. The size correction (after Kumagai and Oba) uses a static permittivity of 6.5 to 7.7 by axis.", "Only the nearest neighbours are listed, so longer bonds may be left out.", "The remaining notes are on the crystal's structure and ground state.", "The gap in r²SCAN is typically 20 to 30% too narrow, by our tests."], "caution": "Some of these results are doubtful; see the notes after them.", "structure": {"cell": {"a": 8.756, "b": 9.209, "c": 5.324}, "sites": [["Rb", "4a", 0.0011, 0.2065, 0], ["Al", "4a", 0.1875, 0.5832, 0.0196], ["Si", "4a", 0.1934, 0.416, 0.52], ["O", "4a", 0.0097, 0.415, 0.5184], ["O", "4a", 0.2423, 0.9595, 0.743], ["O", "4a", 0.2429, 0.0337, 0.2237], ["O", "4a", 0.2476, 0.7564, 0.1024]], "relaxed_in": "r²SCAN", "starting_structure": "a calculated one from the Materials Project"}, "values": {"host_band_gap_eV": 6.25, "stable_charges": null, "transition_levels": [{"charges": "+1/-1", "above_valence_band_eV": null, "below_conduction_band_eV": null}]}, "ground_state": {"method": "r²SCAN", "program": "our DFT code", "energy_above_hull_meV_per_atom": 0, "magnetic_order": "none"}, "notes_on_the_results": {"notes": ["VASP then ran HSE06 on three of the defect's structures and on the perfect cell, with the atoms held. Those are the states that were stable in r²SCAN or might become so, and the hybrid hasn't tested any other charge. The valence-band top is the perfect cell's highest level, moved by r²SCAN's step from its k-point to the true top, and the gap of 6.3 eV is HSE06's by our DFT code.", "As the Fermi level rises through the gap, the defect's charge seems to go from +1 to −1. (+1/−1) isn't settled: at a charge of 0, the study in r²SCAN, with self-interaction taken out, traps its electron, and the hybrid binds it less than that study does, and by under 0.6 eV if at all, on a structure from that study. Whatever that state's energy, the charges +1 and −1 cross 6.10 eV above the valence-band top and 0.15 eV below the conduction-band bottom, so the donor level is at least that deep. The charge of −1 may not be stable at all, since the state at a charge of 0 may lie lower.", "Counting from the valence-band top, the study from r²SCAN's energies, in the same gap, has (+1/0) at 5.50 eV. That study's energy at a charge of 0 isn't plain r²SCAN's, whose self-interaction tends to spread a carrier. The trapped electron's energy is taken from its orbital, as calculated in the same structure without that carrier. Not all of that study's levels are settled.", "At a charge of +1, it has 4 O at 1.61 to 1.64 Å, where Al had 4 O at 1.73 to 1.76 Å. At a charge of −1, it has 3 O at 1.73 to 1.77 Å, where Al had 4 O at 1.73 to 1.76 Å (of which 1 O is now 2.86 Å away), and lies 0.5 Å off the site, and 2 O atoms have moved 0.9 to 1.0 Å off their sites.", "With self-interaction taken out, the study in r²SCAN traps an electron 0.75 eV from the conduction-band bottom, at a charge of 0. Methods can differ by half an eV or more on such a carrier, even on one structure.", "At a charge of −1 at least one starting structure didn't settle, or rearranged the whole cell, and is left out.", "These further numbers aren't settled. A state at a charge of 0 isn't counted, since a carrier is bound less than in r²SCAN with its self-interaction taken out. If it is counted, then by HSE06's own states, at +1, 0 and −1, (+1/0) lies 0.31 eV inside the conduction band.", "No starting structure put a second electron into the first one's distortion, so a state with two may lie lower than any here, which would deepen its level or add one.", "HSE06 often makes so wide a gap too narrow, by a few tenths of an eV or, in the widest, by over 2 eV, so levels may lie further from one edge or both than is given, and one just inside the true gap may be missed."], "on_the_method": {"known_error": "This sort of defect wasn't checked systematically, but donors' levels deeper than 0.1 eV were 0.3 eV from measured ones on average, and anion vacancies' 0.5 eV."}}, "run_times": {"this_property": ["Our DFT code, r²SCAN single point (28 atoms, 24 k-points): 16 s on 4 vCPUs (AMD EPYC).", "Our DFT code, HSE06 single point with band energies (28 atoms, 18 k-points, bands at 1 k-point): 2.0 min on 16 vCPUs (AMD EPYC).", "Our DFT code, r²SCAN single point with band energies (28 atoms, 54 k-points, bands at 4 k-points): 26 s on 4 vCPUs (AMD EPYC).", "Our DFT code, r²SCAN DFPT Γ-point phonons, permittivity and Born charges with their ground state (28 atoms, 24 k-points, further k-points of its own for the field's response): 70 s on 16 vCPUs (AMD EPYC).", "pydefect, finite-size charge corrections, 14 runs: 2 to 4 s each on 4 vCPUs, summing to 31 s.", "Its runs, timed or not, include those on the perfect crystal, and the semilocal search for the defect's structures."]}}